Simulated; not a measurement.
{"formula": "CaAlSi", "space_group": "P6_3/mmc", "property": "phonon spectrum", "method": {"name": "harmonic phonons by finite displacements in r²SCAN", "program": "The DFT code for the forces and phonopy 4.13 for the interpolation, with our own scripts for the force constants and sums", "known_error": "In our tests on crystals that r²SCAN makes metals without moments, the entropy at 298 K was typically 2% from the measured one and at worst 13% too low (13 crystals), the highest optical frequency at Γ, without any longitudinal shift, typically 4% and at worst 14% (14), and the zone's boundary wasn't tested."}, "notes": ["The force constants are from frozen waves at 8 distinct wavevectors, on a superlattice that is at least 14 Å across. The softest waves were calculated again with more k-points.", "The electrons are smeared by 0.15 eV, which weakens any anomaly that comes from the Fermi surface.", "The sums over the modes are given whether or not the crystal survives to each temperature, and leave out anharmonicity, thermal expansion and the electrons' part.", "The k-points can move a metal's low modes far: in our tests a denser mesh raised one by half in one metal, and made a large imaginary one real in another.", "An instability that the Fermi surface causes between the calculated wavevectors could be missed, as could a weak one to a uniform strain.", "The Debye temperature is that of a Debye spectrum with the same mean frequency, and can lie far from the usual one, which rests on the sound waves.", "The dispersion's lines are in the reciprocal axes of the conventional cell, and run from Γ up to the wave that doubles the primitive cell. A point with * is interpolated, which is least sure for the lowest branches, and can make a real mode imaginary."], "structure": {"cell": {"a": 4.191, "c": 26.361}, "sites": [["Ca", "2a", 0, 0, 0], ["Ca", "4e", 0, 0, 0.1676], ["Al", "2c", "1/3", "2/3", 0.25], ["Al", "4f", "1/3", "2/3", 0.0899], ["Si", "2d", "1/3", "2/3", 0.75], ["Si", "4f", "1/3", "2/3", 0.5786]], "relaxed_in": "r²SCAN", "starting_structure": "a calculated one from the Materials Project"}, "values": {"has_imaginary_modes": false, "highest_frequency_cm-1": 458, "optical_frequencies_at_gamma_cm-1": [45, 50, 50, 50, 54, 54, 65, 74, 98, 98, 101, 101, 108, 111, 116, 131, 131, 136, 137, 141, 152, 152, 156, 170, 170, 177, 177, 185, 188, 188, 195, 195, 198, 198, 201, 201, 215, 216, 219, 444, 444, 444, 444, 446, 446, 446, 446, 457, 457, 457, 457], "frequencies_at_zone_boundary_cm-1": {"A": [26, 26, 26, 26, 34, 34, 70, 70, 77, 77, 77, 77, 97, 97, 119, 119, 120, 120, 120, 120, 144, 144, 149, 149, 161, 161, 161, 161, 184, 184, 184, 184, 191, 191, 197, 197, 197, 197, 210, 210, 218, 218, 445, 445, 445, 445, 446, 446, 446, 446, 458, 458, 458, 458], "M": [49, 54, 103, 105, 119, 122, 123, 128, 129, 129, 136, 138, 141, 141, 143, 145, 151, 151, 158, 162, 163, 164, 168, 169, 176, 177, 178, 180, 182, 182, 182, 183, 184, 185, 187, 191, 329, 329, 329, 331, 331, 331, 369, 370, 373, 374, 383, 383, 424, 424, 424, 425, 438, 438], "L": [50, 50, 104, 104, 120, 120, 127, 127, 129, 129, 137, 137, 141, 141, 144, 144, 151, 151, 161, 161, 163, 163, 169, 169, 177, 177, 180, 180, 181, 181, 183, 183, 183, 183, 190, 190, 329, 329, 330, 330, 331, 331, 370, 370, 374, 374, 383, 383, 424, 424, 425, 425, 438, 438]}, "dispersion_cm-1": {"(ζ, 0, 0)": {"ζ = 0": [0, 0, 0, 45, 50, 50, 50, 53, 53, 65, 74, 98, 98, 101, 101, 108, 111, 116, 131, 131, 136, 137, 141, 152, 152, 156, 170, 170, 177, 177, 185, 188, 188, 195, 195, 198, 198, 201, 201, 215, 216, 219, 444, 444, 444, 444, 446, 446, 446, 446, 457, 457, 457, 457], "ζ = 1/4*": [48, 52, 89, 89, 92, 95, 95, 100, 102, 106, 108, 124, 124, 126, 127, 132, 137, 144, 153, 154, 154, 155, 165, 170, 171, 172, 181, 183, 185, 187, 188, 190, 191, 201, 202, 209, 230, 234, 234, 239, 240, 241, 420, 421, 422, 423, 431, 431, 432, 432, 432, 432, 446, 446], "ζ = 1/2": [49, 54, 103, 105, 119, 122, 123, 128, 129, 129, 136, 138, 141, 141, 143, 145, 151, 151, 158, 162, 163, 164, 168, 169, 176, 177, 178, 180, 182, 182, 182, 183, 184, 185, 187, 191, 329, 329, 329, 331, 331, 331, 369, 370, 373, 374, 383, 383, 424, 424, 424, 425, 438, 438]}, "(ζ, ζ, 0)": {"ζ = 0": [0, 0, 0, 45, 50, 50, 50, 53, 53, 65, 74, 98, 98, 101, 101, 108, 111, 116, 131, 131, 136, 137, 141, 152, 152, 156, 170, 170, 177, 177, 185, 188, 188, 195, 195, 198, 198, 201, 201, 215, 216, 219, 444, 444, 444, 444, 446, 446, 446, 446, 457, 457, 457, 457], "ζ = 1/3": [47, 47, 106, 106, 126, 126, 131, 131, 143, 143, 153, 153, 155, 155, 157, 157, 163, 163, 163, 163, 164, 164, 168, 168, 170, 170, 172, 172, 175, 175, 202, 202, 217, 218, 223, 224, 323, 323, 326, 326, 333, 333, 345, 345, 345, 345, 354, 354, 423, 423, 425, 425, 438, 438], "ζ = 1/2": [49, 54, 103, 105, 119, 122, 123, 128, 129, 129, 136, 138, 141, 141, 143, 145, 151, 151, 158, 162, 163, 164, 168, 169, 176, 177, 178, 180, 182, 182, 182, 183, 184, 185, 187, 191, 329, 329, 329, 331, 331, 331, 369, 370, 373, 374, 383, 383, 424, 424, 424, 425, 438, 438]}, "(0, 0, ζ)": {"ζ = 0": [0, 0, 0, 45, 50, 50, 50, 53, 53, 65, 74, 98, 98, 101, 101, 108, 111, 116, 131, 131, 136, 137, 141, 152, 152, 156, 170, 170, 177, 177, 185, 188, 188, 195, 195, 198, 198, 201, 201, 215, 216, 219, 444, 444, 444, 444, 446, 446, 446, 446, 457, 457, 457, 457], "ζ = 1/4*": [13, 13, 18, 39, 39, 46, 61, 63, 65, 65, 85, 88, 88, 105, 110, 110, 115, 117, 127, 127, 139, 141, 143, 154, 155, 155, 167, 167, 180, 180, 187, 187, 187, 196, 196, 196, 198, 198, 205, 214, 217, 219, 444, 444, 444, 444, 446, 446, 446, 446, 457, 457, 457, 457], "ζ = 1/2": [26, 26, 26, 26, 34, 34, 70, 70, 77, 77, 77, 77, 97, 97, 119, 119, 120, 120, 120, 120, 144, 144, 149, 149, 161, 161, 161, 161, 184, 184, 184, 184, 191, 191, 197, 197, 197, 197, 210, 210, 218, 218, 445, 445, 445, 445, 446, 446, 446, 446, 458, 458, 458, 458]}}, "density_of_states": {"bin_width_cm-1": 25, "percent_of_modes": [0, 2, 3, 3, 10, 13, 16, 17, 5, 1, 2, 2, 3, 1, 2, 3, 5, 11, 1]}, "mean_frequency_cm-1": 221, "mean_frequency_by_element_cm-1": {"Ca": 160, "Al": 251, "Si": 252}, "debye_temperature_of_the_mean_frequency_K": 424, "widest_gap_cm-1": 12, "branch_groups": [{"branches": 42, "range_cm-1": [0, 333], "kinetic_energy_percent": {"Ca": 43, "Si": 30, "Al": 27}}, {"branches": 12, "range_cm-1": [345, 458], "kinetic_energy_percent": {"Al": 55, "Si": 45}}], "zero_point_energy_meV_per_atom": 41.1, "vibrational_free_energy_meV_per_atom": {"50 K": 41, "100 K": 38, "200 K": 23, "298 K": -2, "600 K": -119, "1000 K": -332}, "vibrational_entropy_J_per_K_mol_atoms": {"50 K": 2.2, "100 K": 8.4, "200 K": 19.9, "298 K": 28.4, "600 K": 44.8, "1000 K": 57.3}, "isochoric_heat_capacity_J_per_K_mol_atoms": {"50 K": 5.2, "100 K": 12.9, "200 K": 19.9, "298 K": 22.3, "600 K": 24.2, "1000 K": 24.7}, "isochoric_specific_heat_at_298_K_J_per_g_K": 0.703, "mean_on_site_force_constant_N_per_m": {"Ca": 64, "Al": 130, "Si": 131}, "rms_displacement_along_one_axis_at_298_K_Å": {"Ca": 0.102, "Al": 0.133, "Si": 0.098}, "rms_displacement_along_one_axis_at_0_K_Å": {"Ca": 0.054, "Al": 0.063, "Si": 0.056}, "rms_displacement_by_axis_at_298_K_Å": {"Ca": {"c": 0.095, "perpendicular to c": 0.105}, "Al": {"c": 0.2, "perpendicular to c": 0.079}, "Si": {"c": 0.13, "perpendicular to c": 0.078}}}, "ground_state": {"method": "r²SCAN", "program": "dft", "energy_above_hull_meV_per_atom": 0, "magnetic_order": "none"}, "notes_on_the_results": {"notes": ["The zone's boundary is listed only where a wave doubles the cell. The softest mode there has 42% of its kinetic energy on Ca, 30% on Si and 29% on Al, and moves the atoms mostly perpendicular to c."]}, "run_times": {"this_property": ["r²SCAN single point, 67 runs: from 17 s (18 atoms, 288 k-points) to 11 min (108 atoms, 48 k-points) on 16 vCPUs, summing to 3.4 h.", "phonopy, phonon spectrum and thermal properties from given force constants (18 atoms): 2 s on 4 vCPUs (AMD EPYC).", "phonopy, phonon density of states from given force constants (18 atoms): 2 s on 4 vCPUs (AMD EPYC).", "phonopy, phonon dispersion from given force constants (18 atoms): 3 s on 4 vCPUs (AMD EPYC).", "Together these used 55 vCPU-hours."]}}